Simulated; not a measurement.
{"step": "ZrCp2Cl2* + SiCl3* → ZrCp2Cl* + SiCl4*", "abbreviations": {"Cp": "cyclopentadienyl, C5H5"}, "face": "ZrSi₂(021)", "about": "Part of a network of reactions for the thermal atomic layer deposition of ZrSi2 on itself. The slab was cut from the crystal at rev-vdW-DF2's lattice (a = 3.698, b = 14.789, c = 3.674 Å), and is 8.9 Å thick, with its lowest 56% of atoms held and Si outermost. In rev-vdW-DF2 it had the lowest surface energy, by only 2.8%, of 36 endings of 9 low-index faces that aren't polar, each in its smallest cell, at chemical potentials midway between those of the film's equilibria with its two neighbouring solids. In rev-vdW-DF2's tests of this slab with Cl, CO and an adatom, a finer k-mesh than the energies' moved an energy of adsorption by up to 0.02 eV (1.3%), a wider cell (where the site was the same) by 0.03 eV (2.3%), and more held layers by 0.10 eV (7.1%), where the percentages are of those energies' mean size. By rev-vdW-DF2's static energies this ending would take up more Si even at the film's Si-poor limit, so a lone fragment here binds to a face that would probably be partly covered.", "method": "Plane-wave PAW DFT in our DFT code. rev-vdW-DF2 made the structures and vibrations, from starts that learned potentials proposed, and r²SCAN+rVV10, optB88-vdW and RPBE are single points on those structures. optB88-vdW is close kin to rev-vdW-DF2, so their agreement shows little, and RPBE has no dispersion, so it binds large fragments too weakly. A star marks what is adsorbed. Each fragment is alone in its cell on a clean face, where a film that grows is crowded and rough. Energies are electronic, with no zero-point energy unless they say so. The slab is Zr30Si60, with its lowest 50 atoms held, in a cell of 1.53 nm² by 30 Å, with a dipole correction. Its k-mesh is 2×2 shifted for structures and 2×2 shifted for energies, which are extrapolated from a Gaussian smearing of 0.2 eV. Each energy had a search for lower electronic states. rev-vdW-DF2's also tested for a magnet, and the other methods have spin only where it found one. Wavenumbers are with the slab held still, so by the reduced mass the stretch of a bond to one of its atoms is too low, by up to about half where that atom is much the lighter. Reactants and products are each at their lowest found, and apart, from runs that aren't among those timed here. For a metal complex that any cycle doses, a whole silane, H2, O2, O3 and N2O, that is only among the forms in which it lands from the gas. Atoms count as bonded within 1.22 times the sum of their covalent radii plus 0.1 Å, and hollows of different stacking aren't told apart.", "search": "The learned potential PET-MAD began 18 scans and 40 guesses with the bonds half made, and refined the lowest, which it also tried at 24 other places. Another learned potential climbed from 32 copies of the lowest tops. DFT tried 4 of the lowest paths, and a lower one may exist. Moves between sites and conformers are taken to be faster than the step. One calculator jumped between all these structures, which is the likely cause of any warning on its trajectory's energy.", "known_errors": ["Against 15 barriers of small molecules on Ru, Rh, Ir and NiAl, derived from measurements (three are those of functionals that match molecular beams, one of them RPBE), the mean absolute error was 0.41 eV (46% of the mean size) in rev-vdW-DF2, 0.50 (55%) in r²SCAN+rVV10, 0.35 (39%) in optB88-vdW and 0.16 (18%) in RPBE. On average rev-vdW-DF2 put the 7 from the gas 0.56 eV (77%) too low, the 5 splittings on the surface 0.29 eV (31%) too low and the 3 recombinations 0.28 eV (22%) too high. In rev-vdW-DF2, 29 differences between them of over 0.2 eV (0.87 on average) were 58% off, and 86% had the right sign. So rev-vdW-DF2 missed our pass mark (0.2 eV and 25%, with differences under 50% off and 85% right in sign). RPBE met it. Trends between faces are barely tested. No measured case had a halogen, a precursor or a large ligand, or was on Mo or a silicide.", "In all 26 whole reactions that were checked against tabulated enthalpies (of metal halides, carbonyls and RuO₄), all four methods put the way from the gaseous precursor to the film too far uphill, by a mean 1.6 to 1.9 eV a molecule (47% to 57% of the mean size). Their spread doesn't show this error, and how it's shared among the steps is unknown.", "A random 162 steps were searched again on PET-MAD alone, about three times as hard and from another seed. In rev-vdW-DF2 its top was over 0.1 eV lower (about 14% of a typical barrier) in 24, and that much higher in 11. Only 10 of the lower ones were converged saddles that lead to the products, and those were at most 0.5 eV lower.", "As a test of the program alone, VASP made r²SCAN+rVV10 single points on the same structures for 1099 steps of smaller fragments without spin. Its barriers differed from our DFT code's by a mean 0.004 eV (0.6% of their mean size), and by at most 0.03."], "outcome": "The top is a saddle that was converged on DFT's forces, with a negative curvature along its mode. DFT relaxations from its two sides gave the structures before and after it. Those could stop at 0.05 eV/Å, so either may be a shelf and no true minimum.", "top_above_the_reactants_eV": {"rev-vdW-DF2": 1.16, "r²SCAN+rVV10": 1.22, "optB88-vdW": 1.2, "RPBE": 1.45, "range": "0.29 eV, 23% of their mean size (0.06 eV without RPBE)"}, "reaction_energy_eV": {"rev-vdW-DF2": 1.32, "r²SCAN+rVV10": 1.34, "optB88-vdW": 1.33, "RPBE": 0.56, "range": "0.78 eV, 69% of their mean size (0.02 eV without RPBE)", "signs": "agree"}, "rates": {"about": "By transition-state theory, at kT/h over the highest in free energy of the top and the two sides, with no tunnelling, diffusion or count of equivalent paths. Where two fragments meet, a constant is per site, and is to be multiplied by both coverages. The adsorbate's atoms vibrate harmonically on a rigid slab, with imaginary modes and those under 50 cm⁻¹ raised to that, which understates the entropy of what is loosely bound.", "°C": [200, 300, 400], "forward": {"rev-vdW-DF2_zero_point_change_to_the_top_eV": -0.02, "rev-vdW-DF2_prefactor_over_the_top_at_300_°C_per_s": "6.3e+11", "log10_rate_constant_per_s": {"rev-vdW-DF2": [-0.7, 1.7, 3.2], "r²SCAN+rVV10": [-1.0, 1.2, 2.8], "optB88-vdW": [-0.8, 1.4, 2.9], "RPBE": [-3.5, -0.8, 1.1], "range": [2.8, 2.5, 2.1], "range_without_RPBE": [0.3, 0.5, 0.4]}}, "backward": {"rev-vdW-DF2_zero_point_change_to_the_top_eV": -0.02, "rev-vdW-DF2_prefactor_over_the_top_at_300_°C_per_s": "3.0e+11", "log10_rate_constant_per_s": {"rev-vdW-DF2": [13.0, 13.0, 12.8], "r²SCAN+rVV10": [13.0, 12.7, 12.6], "optB88-vdW": [13.0, 12.7, 12.6], "RPBE": [2.1, 3.8, 4.9], "range": [10.9, 9.2, 7.9], "range_without_RPBE": [0.0, 0.3, 0.2]}}}, "in_rev-vdW-DF2": {"apart": {"ZrCp2Cl2*": "Zr to 1 Si; Cl to 1 Zr (×2)", "SiCl3*": "Si to 1 Si; Cl to 1 Zr", "ZrCp2Cl*": "Zr to 1 Si; Cl to 1 Zr", "SiCl4*": "no bond to the slab"}, "along_the_path": {"before": {"eV_against_the_top_on_the_structures_mesh": -0.99, "parting_Zr1–Cl22_Å": 2.47, "forming_Cl22–Si25_Å": 4.4, "bonded": "Cl to 1 Zr (×3); Si to 1 Si"}, "top": {"eV_against_the_top_on_the_structures_mesh": 0.0, "parting_Zr1–Cl22_Å": 3.49, "forming_Cl22–Si25_Å": 2.2, "bonded": "Zr to 1 Si; Cl to 1 Si and 1 Zr; Si to 1 Si; Cl to 1 Zr"}, "after": {"eV_against_the_top_on_the_structures_mesh": -0.49, "parting_Zr1–Cl22_Å": 4.82, "forming_Cl22–Si25_Å": 2.34, "bonded": "Zr to 1 Si; Cl to 1 Zr (×2); Cl to 1 Si and 1 Zr; Si to 1 Si"}}, "at_the_top": {"bonds_to_the_slab_Å": {"Zr1–Si(s)": [3.12], "Cl23–Si(s)": [2.41], "Cl23–Zr(s)": [2.87], "Si25–Si(s)": [2.36], "Cl27–Zr(s)": [2.68]}, "own_bonds_Å": {"Zr1–C2": 2.52, "Zr1–C4": 2.53, "C2–C4": 1.42, "Zr1–C6": 2.51, "C4–C6": 1.42, "Zr1–C8": 2.47, "C6–C8": 1.42, "Zr1–C10": 2.49, "C2–C10": 1.42, "C8–C10": 1.43, "Zr1–C12": 2.54, "Zr1–C14": 2.55, "C12–C14": 1.42, "Zr1–C16": 2.52, "C14–C16": 1.42, "Zr1–C18": 2.55, "C16–C18": 1.42, "Zr1–C20": 2.54, "C12–C20": 1.43, "C18–C20": 1.41, "Zr1–Cl23": 2.64, "Cl22–Si25": 2.2, "Cl24–Si25": 2.09, "Si25–Cl26": 2.1, "Si25–Cl27": 2.54}, "bader_charge_e": -0.74, "bader_charges_e": {"Zr1": 1.86, "C2": -0.14, "C4": -0.15, "C6": -0.14, "C8": -0.16, "C10": -0.14, "C12": -0.17, "C14": -0.13, "C16": -0.16, "C18": -0.12, "C20": -0.15, "Cl22": -0.76, "Cl23": -0.7, "Cl24": -0.74, "Si25": 1.81, "Cl26": -0.74, "Cl27": -0.65}, "work_function_eV": {"clean": 4.93, "with_it": 3.9}, "d_band_centre_of_the_bonded_atoms_when_clean_eV": 1.3, "largest_move_of_a_slab_atom_Å": 0.41, "wavenumbers_cm-1": "61i 32 41 47 60 63 68 72 84 92 96 105 109 133 141 153 161 171 173 178 185 199 233 250 258 262 273 299 312 329 337 477 505 583 587 591 596 780 795 797 805 818 822 826 830 832 836 889 893 899 911 995 1004 1011 1012 1039 1056 1057 1064 1125 1127 1234 1248 1356 1356 1364 1367 1416 1423 1425 1431 3080 3110 3119 3130 3133 3134 3141 3150 3161 3166", "structure_Å": "Zr1 0.00 0.00 2.55; C2 -2.30 -0.64 3.35; H3 -3.11 0.08 3.30; C4 -1.96 -1.58 2.35; H5 -2.52 -1.73 1.42; C6 -0.86 -2.35 2.80; H7 -0.36 -3.15 2.25; C8 -0.49 -1.87 4.08; H9 0.32 -2.25 4.69; C10 -1.40 -0.82 4.43; H11 -1.43 -0.28 5.37; C12 2.11 1.39 2.84; H13 2.88 1.39 2.08; C14 1.03 2.30 2.95; H15 0.80 3.11 2.26; C16 0.27 1.97 4.11; H17 -0.62 2.48 4.45; C18 0.93 0.89 4.75; H19 0.64 0.43 5.69; C20 2.04 0.51 3.97; H21 2.74 -0.29 4.20; Cl22 2.99 -1.74 2.04; Cl23 -1.53 1.74 1.29; Cl24 5.21 -3.89 2.76; Si25 3.35 -3.90 1.81; Cl26 1.87 -4.51 3.17; Cl27 3.70 -6.38 1.38; Si(s) 0.30 -1.31 -0.27; Zr(s) -0.57 3.04 -1.08; Si(s) -2.47 0.93 -0.78; Si(s) 3.06 -3.94 -0.54; Zr(s) 3.15 -6.68 -1.22"}}, "notes": ["SiCl4* is taken as it lands from the gas, with no full bond from its Si to the slab. A form with one may be much lower, and may be the one in which it lands on another face.", "Whatever has over nine atoms other than H is in a wider cell than the rest. Each energy is taken against its own cell's clean slab.", "In rev-vdW-DF2, r²SCAN+rVV10, optB88-vdW the top lies below the reactants or the products, so the barrier is only the rise to the higher of those."], "notes_on_the_results": {"doubts": ["The minimum just after the top lies 0.65 eV below the products apart, so the way back from there is that much higher."]}, "run_times": ["a search for a fragment's poses with the learned potential PET-MAD (113 atoms): 1,289 s on 16 vCPUs (Intel Xeon).", "a search for a step's saddles with the learned potential PET-MAD (117 atoms): 2,317 s on 16 vCPUs (Intel Xeon).", "rev-vdW-DF2 search for a saddle and its ends in our DFT code, with the learned potential PET-MAD choosing the steps, 2 runs (117 atoms): 1,398 to 1,957 s each on 16 vCPUs (AMD EPYC, Intel Xeon).", "rev-vdW-DF2 relaxation of a slab in our DFT code (90 atoms): 52 s on 16 vCPUs (AMD EPYC).", "rev-vdW-DF2 single point on a slab in our DFT code, with a search for lower electronic states, 3 runs (90 to 117 atoms): 37 to 524 s each on 16 vCPUs (AMD EPYC, Intel Xeon).", "r²SCAN+rVV10 single point on a slab in our DFT code, with a search for lower electronic states, 2 runs (90 to 117 atoms): 193 to 249 s each on 16 vCPUs (Intel Xeon).", "optB88-vdW single point on a slab in our DFT code, with a search for lower electronic states, 2 runs (90 to 117 atoms): 37 to 49 s each on 16 vCPUs (AMD EPYC).", "RPBE single point on a slab in our DFT code, with a search for lower electronic states, 2 runs (90 to 117 atoms): 56 to 122 s each on 16 vCPUs (Intel Xeon).", "searches for saddles and their ends with a learned potential, and not DFT (117 atoms): 45 s on one shared H100.", "rev-vdW-DF2 force constants of an adsorbate by finite differences in our DFT code, 5 runs (117 atoms): 579 to 3,629 s each on 16 vCPUs (AMD EPYC, Intel Xeon)."]}